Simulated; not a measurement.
{"material": "amorphous SiO₂/largely crystalline HfO₂ with an oxide layer of Sc", "family": "dipole layers between amorphous silica and largely crystalline hafnia", "design": {"dopant": "Sc", "codopant": null, "share": 50}, "added_cations_1e14_per_cm2": {"Sc": 7.26}, "method": "Learned potentials made this structure. NEP89 quenched the two films, and PET-MAD relaxed them, and then, with every mass set to 25 u, melted the middle of the stack at 5000 K, held it at 3200 K for 4.5 ps, cooled it to 1400 K in 9 ps and then to 100 K, and relaxed it. r²SCAN at 500 eV (PAW, Γ point, dipole correction) then relaxed it for up to 12 steps, towards 0.12 eV/Å. Atoms tagged 0 stayed where the potentials put them, and those tagged 2 moved as one body. The undoped stacks' and crystalline oxides' values were calculated beforehand in the DFT code, with the same PAW files. A threshold shift is the vacuum step of a blank, which is the same stack with a layer of HfO₂, less this stack's.", "check_against_measurements": "This method missed its check: for six elements, differences between mean shifts were 0.32 V off, where 0.25 was allowed and predicting no change gives 0.44. That supports a large change's direction, and not its size. The other quantities are unchecked. Measured with Sc alone, in other stacks: −0.05 V for a whole film of its oxide, with fixed charge taken out (Adachi et al., ECS Transactions 11(4), 157, 2007).", "limits": "There is no silicon channel, gate metal or fixed charge, and the layer was put at the interface by hand. The potentials have no explicit long-range electrostatics. PET-MAD's energies favour large dipoles more than r²SCAN's do, so it probably exaggerates differences between layers. The slab's free faces can set its gap. The melt's height is fixed by an assumed volume for each oxide, which the added thickness mostly repeats.", "note": "This is one small glass. Its step scatters from glass to glass by 0.6 to 1.2 V, depending on the layer, so only the mean of many is a prediction. A state's shares are as the DFT code divides it among the atoms, and another division would give other shares.", "zero_of_the_shifts": "The blank only adds HfO₂ to HfO₂, which should shift nothing, yet its vacuum step lies 0.26 ± 0.05 V from that of the stack with no layer, for an unknown cause. So the zero of these shifts is unsure by about that much, and those from the blank were mostly more negative than the measured ones. This layer's mean shift is negative from the blank and positive from the stack with no layer, so the calculation doesn't show which way it moves a threshold.", "threshold_shift_of_all_cells_V": {"mean": -0.062, "standard_error": 0.065, "cells": 127, "mean_from_the_stack_with_no_layer": 0.209}, "r2SCAN": {"vacuum_step_hafnia_less_silica_eV": 0.251, "slab_gap_eV": 3.373, "highest_filled_state_shares": {"O": 0.95, "Si": 0.0, "Hf": 0.04, "Sc": 0.0}, "lowest_empty_state_shares": {"O": 0.5, "Si": 0.44, "Hf": 0.0, "Sc": 0.06}, "threshold_shift_V": -2.147, "largest_force_left_eV_per_angstrom": 0.117, "dopants": {"Sc": {"effective_coordination_number": 4.73, "oxygen_bond_angstrom": 2.072, "share_of_its_oxygens_on_Si": 0.48, "share_of_its_oxygens_on_Hf": 0.65}}, "Si_O_Si_bridges": 40, "oxygens_on_one_Si": 16, "O_O_bonds": 0}, "structure_from_the_learned_potentials": {"cell_angstrom": [10.5, 10.5, 29.0], "elements": "O O O O Si Si O Si Si Si Si O O Si O O O O Si O O O Si O O O Si Si O Si Si Si Si O O O O Si O O O Si O Si O O O O Si O O O O O O Si Si O Si O O O O O Si O O O O Si O O Hf O O O O O O O O O O O O O O Hf O Hf O Hf O O Hf O O O O O Hf Hf O Hf O O O O O Hf O Hf Hf Hf O Hf O Hf O Hf O O O O O O Hf Hf Hf O Hf O O O Hf Hf Hf O O O O Hf Hf O O O O Sc Sc O O O O O Sc O O Sc O Sc O Sc Sc Sc", "tags": "11100110101111110100100100100100010101110111101110000011010011101010010111211112112221122211221212112121222222211222121212121112221211212112111211111111111111111111", "positions_angstrom": [[1.627, 3.853, 11.163], [6.336, 7.077, 13.842], [0.864, 5.202, 13.826], [1.158, 9.436, 7.482], [10.282, 9.322, 8.289], [8.333, 2.315, 14.689], [3.102, 10.067, 10.727], [3.871, 9.848, 6.797], [1.863, 2.564, 12.074], [7.702, 5.45, 6.748], [4.118, 0.896, 10.571], [3.147, 7.584, 9.812], [0.903, 6.232, 11.205], [5.538, 6.05, 12.832], [2.196, 8.659, 13.506], [9.262, 5.055, 12.175], [6.388, 6.367, 6.549], [3.185, 1.883, 11.436], [8.786, 3.986, 9.141], [4.925, 8.612, 6.627], [10.262, 4.576, 9.418], [4.45, 1.598, 9.118], [5.206, 7.167, 7.31], [6.25, 0.872, 13.573], [5.641, 7.363, 8.875], [8.546, 9.056, 5.709], [2.59, 9.097, 9.541], [4.771, 2.083, 7.605], [7.656, 3.997, 6.014], [1.166, 4.952, 10.112], [1.164, 9.407, 5.871], [3.706, 4.853, 8.205], [9.131, 0.048, 6.112], [4.597, 5.177, 9.548], [3.899, 6.18, 7.269], [8.053, 3.579, 10.533], [9.299, 10.493, 7.741], [7.936, 4.162, 12.068], [3.488, 7.144, 15.205], [7.287, 9.288, 12.391], [9.624, 7.906, 7.828], [6.804, 0.303, 12.175], [0.706, 7.732, 18.054], [9.606, 0.862, 12.434], [0.84, 9.104, 9.71], [0.422, 7.996, 5.462], [5.583, 0.508, 11.105], [5.025, 6.934, 11.533], [4.62, 6.769, 10.008], [3.931, 3.467, 7.373], [6.352, 2.299, 7.473], [4.395, 0.877, 6.562], [0.125, 0.099, 5.405], [2.744, 9.601, 5.612], [10.132, 9.886, 12.226], [2.496, 2.086, 14.928], [9.46, 7.758, 6.192], [9.09, 0.966, 14.02], [7.792, 2.586, 6.819], [8.871, 6.288, 5.972], [6.587, 5.002, 12.17], [8.002, 3.226, 13.392], [1.436, 5.978, 16.254], [8.246, 1.367, 5.829], [2.796, 8.66, 15.003], [8.867, 2.793, 8.03], [1.479, 0.866, 14.77], [2.251, 5.004, 8.904], [7.91, 5.144, 8.354], [0.019, 5.896, 12.647], [3.472, 9.816, 8.384], [8.192, 1.087, 11.636], [1.952, 2.509, 18.218], [3.229, 7.701, 18.034], [1.523, 9.467, 23.592], [3.295, 6.008, 19.968], [6.773, 9.176, 15.435], [6.191, 5.827, 16.263], [8.494, 9.452, 19.939], [6.766, 5.968, 23.595], [3.262, 9.477, 19.89], [4.196, 9.457, 15.324], [1.838, 7.716, 21.775], [9.581, 9.471, 23.542], [9.577, 5.976, 23.55], [8.47, 2.395, 19.898], [3.23, 2.457, 19.917], [5.618, 0.719, 23.164], [4.368, 4.226, 21.582], [8.21, 5.972, 22.073], [5.762, 9.517, 19.65], [4.692, 7.723, 19.408], [4.368, 0.719, 21.577], [7.094, 4.221, 21.779], [5.463, 7.59, 15.706], [7.093, 0.72, 21.779], [5.784, 5.816, 19.152], [4.324, 5.979, 23.54], [8.474, 6.014, 19.863], [0.481, 5.913, 19.73], [5.622, 4.22, 23.167], [4.646, 0.728, 19.356], [7.092, 7.72, 21.782], [7.441, 6.045, 17.744], [1.841, 0.719, 21.775], [9.62, 0.72, 21.589], [9.58, 2.47, 23.544], [6.767, 9.47, 23.595], [1.838, 4.222, 21.769], [2.956, 9.468, 22.059], [4.325, 9.471, 23.532], [9.835, 0.715, 19.444], [1.987, 9.478, 18.243], [0.375, 0.718, 23.17], [9.619, 4.222, 21.59], [5.618, 7.72, 23.168], [9.6, 2.716, 15.612], [0.376, 4.219, 23.171], [9.534, 9.088, 15.304], [0.373, 7.717, 23.173], [0.532, 9.546, 19.672], [1.522, 5.965, 23.593], [8.571, 0.614, 17.848], [1.523, 2.472, 23.586], [3.176, 4.272, 18.077], [5.701, 2.593, 19.147], [4.57, 4.248, 19.517], [2.958, 5.97, 22.062], [8.208, 9.47, 22.071], [4.325, 2.471, 23.531], [9.67, 4.186, 19.476], [6.767, 2.47, 23.591], [1.654, 9.035, 16.114], [0.691, 0.724, 17.674], [8.21, 2.47, 22.07], [9.801, 7.726, 19.542], [2.957, 2.472, 22.057], [3.157, 0.748, 17.99], [0.505, 2.432, 19.639], [9.62, 7.717, 21.589], [8.179, 4.143, 18.004], [1.921, 5.978, 18.311], [5.596, 0.536, 15.434], [4.367, 7.718, 21.579], [4.024, 1.726, 15.241], [0.38, 1.847, 12.099], [5.966, 7.916, 17.709], [7.243, 9.486, 18.207], [7.343, 2.239, 17.946], [7.13, 2.047, 15.743], [9.137, 5.929, 16.154], [0.535, 4.181, 17.913], [5.905, 0.558, 17.556], [10.019, 7.37, 13.084], [0.904, 8.514, 12.097], [1.991, 3.211, 16.006], [4.302, 5.306, 13.528], [10.323, 7.542, 16.256], [2.375, 2.998, 13.548], [10.403, 0.355, 15.778], [8.607, 7.813, 17.858], [8.06, 8.472, 13.941], [10.495, 4.477, 15.975], [2.721, 5.22, 14.708]]}, "structure_after_r2SCAN": {"cell_angstrom": [10.5, 10.5, 29.0], "elements": "O O O O Si Si O Si Si Si Si O O Si O O O O Si O O O Si O O O Si Si O Si Si Si Si O O O O Si O O O Si O Si O O O O Si O O O O O O Si Si O Si O O O O O Si O O O O Si O O Hf O O O O O O O O O O O O O O Hf O Hf O Hf O O Hf O O O O O Hf Hf O Hf O O O O O Hf O Hf Hf Hf O Hf O Hf O Hf O O O O O O Hf Hf Hf O Hf O O O Hf Hf Hf O O O O Hf Hf O O O O Sc Sc O O O O O Sc O O Sc O Sc O Sc Sc Sc", "tags": "11100110101111110100100100100100010101110111101110000011010011101010010111211112112221122211221212112121222222211222121212121112221211212112111211111111111111111111", "positions_angstrom": [[1.662, 3.863, 11.098], [6.402, 7.069, 13.748], [0.911, 5.18, 13.709], [1.158, 9.436, 7.482], [10.282, 9.322, 8.289], [8.41, 2.301, 14.564], [3.11, 10.029, 10.714], [3.871, 9.848, 6.797], [1.882, 2.574, 11.999], [7.702, 5.45, 6.748], [4.129, 0.854, 10.549], [3.136, 7.564, 9.771], [0.896, 6.243, 11.148], [5.588, 6.052, 12.754], [2.291, 8.595, 13.333], [9.279, 5.058, 12.094], [6.388, 6.367, 6.549], [3.183, 1.852, 11.376], [8.786, 3.986, 9.141], [4.925, 8.612, 6.627], [10.262, 4.583, 9.376], [4.45, 1.598, 9.118], [5.206, 7.167, 7.31], [6.35, 0.819, 13.447], [5.641, 7.363, 8.875], [8.546, 9.056, 5.709], [2.593, 9.079, 9.523], [4.771, 2.083, 7.605], [7.656, 3.997, 6.014], [1.156, 4.961, 10.086], [1.164, 9.407, 5.871], [3.706, 4.853, 8.205], [9.131, 0.048, 6.112], [4.603, 5.178, 9.536], [3.899, 6.18, 7.269], [8.058, 3.545, 10.498], [9.299, 10.493, 7.741], [7.952, 4.168, 12.004], [3.594, 7.109, 15.028], [7.384, 9.241, 12.232], [9.624, 7.906, 7.828], [6.872, 0.246, 12.046], [0.897, 7.71, 17.861], [9.641, 0.869, 12.305], [0.848, 9.082, 9.69], [0.422, 7.996, 5.462], [5.601, 0.432, 11.027], [5.021, 6.97, 11.506], [4.613, 6.77, 9.995], [3.931, 3.467, 7.373], [6.352, 2.299, 7.473], [4.395, 0.877, 6.562], [0.125, 0.099, 5.405], [2.744, 9.601, 5.612], [10.212, 9.915, 12.09], [2.585, 2.051, 14.77], [9.46, 7.758, 6.192], [9.13, 0.947, 13.884], [7.792, 2.586, 6.819], [8.871, 6.288, 5.972], [6.632, 5.044, 12.037], [8.014, 3.216, 13.295], [1.559, 5.949, 16.065], [8.246, 1.367, 5.829], [2.909, 8.616, 14.818], [8.867, 2.793, 8.03], [1.557, 0.85, 14.55], [2.251, 5.004, 8.904], [7.91, 5.144, 8.354], [0.025, 5.893, 12.589], [3.472, 9.816, 8.384], [8.234, 1.06, 11.494], [2.124, 2.494, 18.022], [3.44, 7.682, 17.786], [1.723, 9.452, 23.371], [3.475, 6.0, 19.743], [6.865, 9.158, 15.319], [6.308, 5.804, 16.116], [8.686, 9.448, 19.711], [6.966, 5.954, 23.374], [3.452, 9.446, 19.659], [4.293, 9.433, 15.129], [2.038, 7.702, 21.554], [9.781, 9.457, 23.321], [9.777, 5.962, 23.328], [8.649, 2.37, 19.66], [3.415, 2.456, 19.695], [5.818, 0.705, 22.942], [4.568, 4.212, 21.361], [8.41, 5.958, 21.852], [5.952, 9.51, 19.466], [4.87, 7.715, 19.21], [4.568, 0.705, 21.356], [7.294, 4.207, 21.558], [5.546, 7.56, 15.609], [7.292, 0.706, 21.558], [5.964, 5.792, 18.963], [4.524, 5.964, 23.319], [8.652, 6.003, 19.635], [0.662, 5.904, 19.54], [5.822, 4.206, 22.945], [4.824, 0.712, 19.154], [7.292, 7.706, 21.56], [7.613, 6.032, 17.56], [2.041, 0.705, 21.554], [9.82, 0.706, 21.368], [9.78, 2.456, 23.322], [6.967, 9.456, 23.374], [2.038, 4.208, 21.548], [3.156, 9.454, 21.838], [4.525, 9.457, 23.311], [10.022, 0.7, 19.223], [2.168, 9.464, 18.03], [0.575, 0.704, 22.949], [9.819, 4.208, 21.369], [5.818, 7.705, 22.946], [9.697, 2.697, 15.454], [0.576, 4.205, 22.949], [9.635, 9.1, 15.148], [0.573, 7.703, 22.952], [0.727, 9.537, 19.46], [1.722, 5.951, 23.372], [8.763, 0.59, 17.601], [1.723, 2.458, 23.365], [3.36, 4.269, 17.837], [5.878, 2.583, 18.943], [4.742, 4.234, 19.294], [3.158, 5.956, 21.84], [8.408, 9.456, 21.85], [4.525, 2.457, 23.31], [9.849, 4.175, 19.269], [6.966, 2.456, 23.369], [1.774, 9.009, 15.92], [0.875, 0.714, 17.476], [8.41, 2.456, 21.848], [9.986, 7.717, 19.33], [3.157, 2.457, 21.836], [3.34, 0.734, 17.779], [0.684, 2.415, 19.437], [9.82, 7.703, 21.368], [8.364, 4.131, 17.782], [2.095, 5.963, 18.12], [5.688, 0.507, 15.302], [4.567, 7.704, 21.358], [4.117, 1.692, 15.049], [0.384, 1.898, 11.998], [6.161, 7.893, 17.557], [7.427, 9.473, 18.003], [7.518, 2.231, 17.767], [7.211, 2.029, 15.604], [9.27, 5.938, 15.935], [0.707, 4.184, 17.733], [6.065, 0.534, 17.387], [10.038, 7.367, 13.026], [0.918, 8.496, 12.004], [2.085, 3.143, 15.877], [4.382, 5.242, 13.412], [10.457, 7.545, 16.074], [2.438, 3.037, 13.444], [10.494, 0.36, 15.627], [8.794, 7.802, 17.643], [8.13, 8.468, 13.839], [10.589, 4.464, 15.816], [2.805, 5.172, 14.59]]}, "run_times": ["melt and quench of 2 cells with the learned potential PET-MAD, 64 runs (164 atoms): 3,988 to 5,623 s each on 4 vCPUs (AMD EPYC).", "r²SCAN relaxation, 127 runs (164 atoms): 100 to 1,087 s each on 16 vCPUs (AMD EPYC, Intel Xeon).", "HSE06 single point, 4 runs (164 atoms): 388 to 533 s each on 16 vCPUs (AMD EPYC)."]}